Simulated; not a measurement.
{"material": "amorphous SiO₂/largely crystalline HfO₂ with an oxide layer of Ce, at 3.6×10¹⁴ cations/cm²", "family": "thinner and thicker dipole layers between amorphous silica and largely crystalline hafnia", "design": {"dopant": "Ce", "codopant": null, "share": 50, "cations": 4}, "added_cations_1e14_per_cm2": {"Ce": 3.63}, "method": "Learned potentials made this structure. NEP89 quenched the two films, and PET-MAD relaxed them, and then, with every mass set to 25 u, melted the middle of the stack at 5000 K, held it at 3200 K for 4.5 ps, cooled it to 1400 K in 9 ps and then to 100 K, and relaxed it. r²SCAN at 500 eV (PAW, Γ point, dipole correction) then relaxed it for up to 12 steps, towards 0.12 eV/Å. Atoms tagged 0 stayed where the potentials put them, and those tagged 2 moved as one body. The undoped stacks' and crystalline oxides' values were calculated beforehand in the DFT code, with the same PAW files. A threshold shift is the vacuum step of a blank, which is the same stack with a layer of HfO₂, less this stack's. The blank's layer has as many cations as this one. What HSE06 adds to the blank is taken from a blank with eight. No cell was tested for whether bonds still join the silica to the hafnia.", "check_against_measurements": "At this dose the method failed its check. With La, Al and Y, mean shifts from the blank were 0.165 V off, where predicting no shift gives 0.166, though the three came out in the measured order. From the stack with no layer, which wasn't the check's zero, they were 0.05 V off. The measured values were interpolated or scaled from other doses, and the other elements and quantities are unchecked at this one. No measured shift was compared for Ce.", "limits": "There is no silicon channel, gate metal or fixed charge, and the layer was put at the interface by hand. The potentials have no explicit long-range electrostatics. PET-MAD's energies favour large dipoles more than r²SCAN's do, so it probably exaggerates differences between layers. The slab's free faces can set its gap. The melt's height is fixed by an assumed volume for each oxide, which the added thickness mostly repeats.", "note": "This is one small glass. Its step scatters from glass to glass by 0.6 to 1.2 V, depending on the layer, so only the mean of many is a prediction. A state's shares are as the DFT code divides it among the atoms, and another division would give other shares.", "zero_of_the_shifts": "The blank only adds HfO₂ to HfO₂, which should shift nothing, yet its vacuum step lies 0.21 ± 0.05 V from that of the stack with no layer, for an unknown cause. So the zero of these shifts is unsure by about that much, and those from the blank were mostly more negative than the measured ones.", "threshold_shift_of_all_cells_V": {"mean": -0.343, "standard_error": 0.061, "cells": 125, "mean_from_the_stack_with_no_layer": -0.133}, "r2SCAN": {"vacuum_step_hafnia_less_silica_eV": -0.431, "slab_gap_eV": 1.69, "highest_filled_state_shares": {"Si": 0.0, "O": 0.95, "Hf": 0.04, "Ce": 0.0}, "lowest_empty_state_shares": {"Si": 0.0, "O": 0.03, "Hf": 0.0, "Ce": 0.97}, "threshold_shift_V": -1.376, "largest_force_left_eV_per_angstrom": 0.691, "dopants": {"Ce": {"effective_coordination_number": 5.23, "oxygen_bond_angstrom": 2.248, "share_of_its_oxygens_on_Si": 0.4, "share_of_its_oxygens_on_Hf": 0.65}}, "Si_O_Si_bridges": 41, "oxygens_on_one_Si": 13, "O_O_bonds": 0}, "structure_from_the_learned_potentials": {"cell_angstrom": [10.5, 10.5, 28.0], "elements": "Si O O Si O O Si O O O O O O O O O O O Si Si O Si O O O O Si Si O O Si O O Si Si O Si O Si Si O O O O Si Si O O O O O O O Si Si O O O Si Si Si O O Si O O O Si O O O Si O Hf Hf O Hf O O O Hf O O Hf O O O O O O Hf Hf Hf O O O O Hf O Hf Hf O O Hf Hf O O Hf O Hf Hf O Hf O Hf O Hf O O O O O Hf O O Hf O O O Hf O O O O O O O O O O O Hf O Hf O Ce O O Ce O O Ce O O O Ce", "tags": "110110010111001001101111011001000100010100000111100100100011011010001010111222122112212221121211222211121221122221121111221122121121211221221112111111111111", "positions_angstrom": [[4.051, 9.463, 11.56], [3.215, 6.691, 9.812], [6.627, 9.704, 5.453], [9.388, 0.768, 11.28], [0.819, 4.311, 13.523], [6.718, 4.893, 7.647], [4.509, 2.993, 8.36], [5.866, 2.962, 9.234], [7.6, 8.615, 7.745], [5.309, 0.308, 14.221], [5.896, 6.706, 11.15], [6.849, 10.004, 9.789], [5.556, 5.339, 5.31], [1.045, 4.351, 5.97], [3.911, 9.807, 9.956], [8.348, 3.036, 8.31], [1.243, 9.675, 5.584], [7.574, 4.871, 10.123], [7.656, 6.787, 13.918], [0.204, 8.68, 6.36], [3.381, 7.987, 11.882], [6.444, 0.154, 11.249], [3.256, 10.456, 12.569], [9.408, 9.812, 9.973], [4.457, 6.346, 7.429], [6.157, 6.143, 14.098], [2.198, 7.332, 10.895], [7.862, 9.688, 6.53], [9.864, 2.401, 6.273], [1.794, 2.743, 10.759], [4.021, 10.445, 8.469], [7.293, 3.114, 5.862], [2.915, 6.08, 5.336], [0.762, 2.186, 9.687], [3.371, 5.82, 8.492], [4.822, 3.277, 6.78], [7.117, 3.914, 8.89], [1.093, 0.589, 9.382], [1.555, 5.878, 6.226], [7.429, 6.29, 10.967], [3.652, 4.265, 8.909], [3.831, 10.454, 5.349], [1.917, 5.953, 7.807], [3.85, 1.557, 8.559], [6.113, 4.17, 6.308], [3.801, 0.745, 13.961], [8.128, 7.497, 10.059], [0.839, 7.105, 14.035], [5.624, 9.403, 11.922], [1.891, 1.73, 6.202], [5.171, 9.845, 7.488], [10.463, 0.718, 12.415], [8.015, 0.734, 7.018], [0.844, 2.901, 6.706], [1.422, 5.795, 13.267], [9.223, 9.119, 5.852], [2.683, 10.059, 7.634], [0.941, 3.118, 8.32], [0.51, 9.598, 9.401], [7.933, 8.905, 9.345], [2.395, 0.167, 6.147], [1.311, 6.24, 11.632], [7.887, 0.596, 11.833], [8.362, 2.306, 6.839], [1.314, 8.572, 10.333], [4.749, 7.971, 5.43], [0.517, 7.113, 5.968], [4.431, 6.442, 5.815], [8.181, 6.253, 12.422], [0.293, 8.938, 7.967], [9.723, 2.004, 10.268], [5.069, 9.499, 5.889], [2.96, 0.337, 15.275], [6.382, 2.009, 18.486], [1.026, 8.895, 18.564], [3.705, 9.114, 20.871], [4.822, 7.366, 21.16], [6.187, 0.363, 22.632], [10.412, 5.59, 16.938], [3.703, 5.619, 20.872], [4.82, 0.365, 21.157], [7.818, 5.233, 17.427], [5.398, 1.346, 11.242], [7.486, 9.108, 22.261], [3.705, 2.117, 20.87], [2.277, 7.086, 18.357], [8.955, 5.612, 20.872], [6.231, 2.109, 20.674], [8.63, 0.359, 22.683], [10.19, 3.893, 19.054], [6.658, 9.655, 15.143], [2.237, 9.113, 22.265], [1.049, 5.498, 18.589], [3.381, 3.867, 22.684], [0.207, 0.264, 15.146], [4.956, 5.941, 16.958], [8.63, 3.857, 22.682], [4.82, 3.868, 21.158], [8.635, 7.361, 22.689], [7.482, 2.108, 22.258], [3.927, 0.428, 17.188], [3.027, 5.653, 13.45], [0.056, 0.274, 18.865], [2.234, 2.115, 22.26], [3.86, 7.529, 17.155], [0.938, 3.865, 22.634], [8.956, 9.108, 20.871], [8.905, 7.097, 17.152], [5.09, 0.252, 19.013], [10.074, 7.36, 21.163], [10.07, 3.86, 21.158], [0.985, 9.104, 20.68], [7.485, 5.609, 22.261], [5.244, 9.188, 16.816], [6.515, 9.084, 18.545], [3.386, 7.367, 22.69], [1.143, 2.374, 18.554], [8.079, 2.497, 17.525], [5.522, 3.827, 19.014], [5.003, 7.515, 19.017], [6.233, 9.107, 20.676], [6.193, 7.361, 22.634], [4.79, 6.12, 12.742], [10.425, 8.654, 16.863], [6.188, 3.863, 22.632], [2.234, 5.616, 22.264], [2.536, 9.314, 17.341], [0.981, 2.109, 20.676], [2.251, 3.997, 18.371], [9.183, 3.918, 16.673], [6.232, 5.61, 20.676], [10.237, 7.317, 19.032], [0.983, 5.609, 20.678], [2.676, 1.246, 18.356], [7.794, 8.889, 16.753], [3.38, 0.366, 22.682], [8.954, 2.108, 20.868], [7.633, 0.252, 18.618], [0.943, 7.36, 22.639], [0.939, 0.365, 22.633], [3.204, 7.836, 15.277], [6.166, 5.683, 18.478], [8.564, 6.5, 15.209], [10.07, 0.359, 21.158], [0.208, 2.453, 16.743], [9.174, 0.413, 16.929], [7.534, 7.338, 18.692], [7.406, 8.402, 13.86], [1.469, 8.912, 15.071], [9.154, 3.26, 14.798], [3.377, 2.269, 13.62], [3.798, 2.797, 11.586], [5.322, 1.764, 16.866], [4.997, 4.341, 11.962], [7.924, 0.586, 15.295], [0.33, 2.286, 14.194]]}, "structure_after_r2SCAN": {"cell_angstrom": [10.5, 10.5, 28.0], "elements": "Si O O Si O O Si O O O O O O O O O O O Si Si O Si O O O O Si Si O O Si O O Si Si O Si O Si Si O O O O Si Si O O O O O O O Si Si O O O Si Si Si O O Si O O O Si O O O Si O Hf Hf O Hf O O O Hf O O Hf O O O O O O Hf Hf Hf O O O O Hf O Hf Hf O O Hf Hf O O Hf O Hf Hf O Hf O Hf O Hf O O O O O Hf O O Hf O O O Hf O O O O O O O O O O O Hf O Hf O Ce O O Ce O O Ce O O O Ce", "tags": "110110010111001001101111011001000100010100000111100100100011011010001010111222122112212221121211222211121221122221121111221122121121211221221112111111111111", "positions_angstrom": [[4.074, 9.388, 11.508], [3.265, 6.742, 9.771], [6.627, 9.704, 5.453], [9.351, 0.785, 11.168], [1.0, 3.901, 13.179], [6.718, 4.893, 7.647], [4.509, 2.993, 8.36], [5.865, 2.971, 9.24], [7.6, 8.615, 7.745], [5.611, 0.098, 14.048], [5.85, 6.656, 11.332], [6.806, 10.148, 9.702], [5.556, 5.339, 5.31], [1.045, 4.351, 5.97], [3.871, 9.751, 9.926], [8.348, 3.036, 8.31], [1.243, 9.675, 5.584], [7.52, 4.898, 10.097], [8.035, 6.841, 13.752], [0.204, 8.68, 6.36], [3.323, 7.941, 11.875], [6.365, 0.272, 11.188], [3.323, 10.275, 12.633], [9.36, 9.831, 9.937], [4.457, 6.346, 7.429], [6.472, 6.617, 14.208], [2.185, 7.269, 10.852], [7.862, 9.688, 6.53], [9.864, 2.401, 6.273], [2.027, 2.624, 10.714], [4.021, 10.445, 8.469], [7.293, 3.114, 5.862], [2.915, 6.08, 5.336], [0.897, 2.164, 9.699], [3.371, 5.82, 8.492], [4.822, 3.277, 6.78], [7.117, 3.914, 8.89], [1.104, 0.545, 9.378], [1.555, 5.878, 6.226], [7.369, 6.28, 10.965], [3.652, 4.265, 8.909], [3.831, 10.454, 5.349], [1.917, 5.953, 7.807], [3.85, 1.557, 8.559], [6.113, 4.17, 6.308], [4.072, 0.529, 13.933], [7.944, 7.567, 10.081], [1.124, 6.62, 13.946], [5.669, 9.382, 11.776], [1.891, 1.73, 6.202], [5.171, 9.845, 7.488], [10.425, 0.583, 12.285], [8.015, 0.734, 7.018], [0.844, 2.901, 6.706], [1.505, 5.406, 12.972], [9.223, 9.119, 5.852], [2.683, 10.059, 7.634], [0.941, 3.118, 8.32], [0.489, 9.572, 9.413], [7.837, 8.966, 9.346], [2.395, 0.167, 6.147], [1.287, 6.104, 11.461], [7.831, 0.782, 11.691], [8.362, 2.306, 6.839], [1.251, 8.502, 10.336], [4.749, 7.971, 5.43], [0.517, 7.113, 5.968], [4.431, 6.442, 5.815], [8.303, 6.13, 12.285], [0.293, 8.938, 7.967], [9.833, 2.044, 10.251], [5.069, 9.499, 5.889], [3.32, -0.052, 15.226], [6.797, 1.393, 18.272], [1.546, 8.322, 18.296], [4.198, 8.484, 20.608], [5.315, 6.735, 20.897], [6.68, -0.268, 22.37], [10.881, 5.057, 16.714], [4.196, 4.989, 20.609], [5.313, -0.266, 20.895], [8.281, 4.704, 17.083], [5.246, 1.393, 11.286], [7.979, 8.478, 21.998], [4.198, 1.486, 20.607], [2.81, 6.434, 17.955], [9.448, 4.981, 20.609], [6.724, 1.478, 20.411], [9.123, -0.272, 22.42], [10.668, 3.265, 18.732], [7.016, 9.376, 14.901], [2.73, 8.482, 22.002], [1.581, 4.912, 18.332], [3.874, 3.236, 22.421], [0.615, -0.373, 14.809], [5.452, 5.277, 16.631], [9.123, 3.227, 22.419], [5.313, 3.237, 20.895], [9.128, 6.73, 22.426], [7.975, 1.478, 21.996], [4.34, -0.245, 17.038], [3.131, 5.206, 12.906], [0.432, -0.389, 18.649], [2.727, 1.485, 21.997], [4.392, 6.884, 16.723], [1.431, 3.235, 22.371], [9.45, 8.478, 20.608], [9.377, 6.591, 16.848], [5.527, -0.386, 18.788], [10.567, 6.73, 20.9], [10.563, 3.23, 20.896], [1.478, 8.473, 20.418], [7.978, 4.979, 21.998], [5.649, 8.629, 16.542], [6.97, 8.486, 18.271], [3.879, 6.737, 22.428], [1.669, 1.715, 18.337], [8.509, 1.907, 17.481], [5.988, 3.236, 18.754], [5.48, 6.88, 18.683], [6.726, 8.476, 20.414], [6.686, 6.73, 22.371], [4.896, 6.223, 13.081], [10.887, 8.137, 16.632], [6.681, 3.233, 22.369], [2.727, 4.985, 22.001], [2.993, 8.584, 16.891], [1.474, 1.478, 20.413], [2.725, 3.329, 18.045], [9.7, 3.303, 16.776], [6.725, 4.98, 20.413], [10.808, 6.732, 18.779], [1.476, 4.979, 20.415], [2.961, 0.266, 18.289], [8.182, 8.436, 16.472], [3.874, -0.264, 22.42], [9.447, 1.477, 20.605], [8.047, -0.356, 18.43], [1.436, 6.729, 22.376], [1.432, -0.266, 22.371], [3.839, 7.131, 14.757], [6.629, 5.08, 18.188], [9.002, 6.335, 14.913], [10.564, -0.271, 20.896], [0.688, 1.707, 16.571], [9.598, -0.204, 16.758], [8.029, 6.765, 18.392], [8.108, 8.473, 13.523], [1.896, 8.462, 14.797], [9.651, 2.837, 14.825], [3.497, 2.04, 13.749], [3.89, 3.188, 11.913], [5.678, 1.14, 16.674], [5.424, 4.344, 12.597], [8.274, 0.258, 15.22], [0.686, 1.82, 14.044]]}, "run_times": ["melt and quench of 2 cells with the learned potential PET-MAD, 64 runs (156 atoms): 2,606 to 5,207 s each on 4 vCPUs (AMD EPYC, Intel Xeon).", "r²SCAN relaxation, 128 runs (156 atoms): 310 to 4,120 s each on 16 vCPUs (AMD EPYC, Intel Xeon).", "HSE06 single point, 4 runs (156 atoms): 414 to 1,351 s each on 16 vCPUs (AMD EPYC)."]}